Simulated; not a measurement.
{"formula": "BaO2", "space_group": "Cmce", "property": "band gap", "method": {"name": "HSE06, without phonons or spin–orbit coupling, but for the values that name the coupling", "program": "dft"}, "notes": ["Coordinates of k are in the reciprocal axes of the conventional cell."], "values": {"band_gap_eV": 4.39, "gap_type": "indirect", "valence_top_at": "Γ", "conduction_bottom_at": "zone-boundary point k = (1, 0, 0)", "least_direct_gap_eV": 4.42, "least_direct_gap_at": "Γ", "band_gap_with_spin_orbit_eV": 4.39}, "structure": {"cell": {"a": 13.581, "b": 8.14, "c": 7.658}, "sites": [["Ba", "8d", 0.2299, 0, 0], ["Ba", "8f", 0, 0.1848, 0.3581], ["O", "16g", 0.1157, 0.0821, 0.7002], ["O", "16g", 0.1392, 0.239, 0.6113]], "relaxed_in": "r²SCAN", "starting_structure": "a calculated one from the Alexandria database"}, "ground_state": {"method": "r²SCAN", "program": "dft", "energy_above_hull_meV_per_atom": 73, "band_gap_eV": 3.15, "magnetic_order": "none"}, "notes_on_the_results": {"notes": ["Spin–orbit coupling doesn't change the gap in r²SCAN on this structure, and so is taken not to change HSE06's.", "The remaining notes are on the crystal's structure and ground state.", "The crystal lies 73 meV per atom above another structure of this formula, a measured one (COD 9013413) in space group I4/mmm."], "on_the_method": {"known_error": "In our tests on crystals other than halides to which it gave 4 to 6 eV, HSE06 missed 14 measured band gaps by 0.4 eV on average, nearly always too narrow, and 28 edges of absorption by as much, either way."}}, "run_times": {"this_property": ["HSE06 single point with band energies (24 atoms, 3×3×3 k-mesh, bands at 6 k-points): 25 s on 16 vCPUs (AMD EPYC).", "r²SCAN+SOC single point with band energies (24 atoms, 3×3×3 k-mesh, with a search for the band edges over many further k-points): 18 s on 16 vCPUs (AMD EPYC).", "Together these used 11 vCPU-minutes.", "Of these, the runs added for a study of the band edges with spin–orbit coupling (methods run: r²SCAN+SOC) used 4.8 vCPU-minutes.", "A calculation may also rest on runs that weren't added for it."]}}